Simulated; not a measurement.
{"series": "Guests making the same hops into vacancies of amorphous Ta₃₉Al₁₄N₄₇, in which only the guest changes", "guest": "Ge", "host": "amorphous Ta₃₉Al₁₄N₄₇", "what": "One Ge atom on a site of Ta, hopping into a vacancy of that site's element beside it. A real glass needn't diffuse by vacancies, which can close up, above all when it's warm.", "method": "Plane-wave PAW DFT in our DFT code, in neutral cells at the host's own lattice, with a Gaussian smearing of 0.1 eV and no vibrational terms. r²SCAN relaxed the atoms to about 0.025 eV/Å, and ran climbing-image elastic bands to 0.06, at the one k-point (¼, ¼, ¼) and without the program's default test that a top has only one unstable direction. Its energies are single points with a search for lower electronic states, on a shifted 2×2×2 mesh, with a smooth cutoff centred on 510 eV, and are extrapolated to no smearing. PBEsol and RPBE have the same structures, scaled to the host's volume in that functional, with no relaxation or search of their own, so a very low barrier can come out negative. They start from r²SCAN's state, or for a foreign guest from V to Ni afresh, with a moment on it.", "search": "The learned potential PET-MAD-S 1.6 tried 24 random vacancies, each with up to three of its nearest like atoms. 22 stayed open at both ends of a hop with a barrier, and each took its easiest such hop. r²SCAN ran 12 of them for the host's own atom, and these are among those that it confirmed. So they aren't a fair sample of all its sites, and probably favour that atom over a guest. A guest starts from that atom's band. The potential also relaxed three bowed paths for it, and r²SCAN ran the lowest that went another way, if that was about as low. Other neighbours' hops, and the vacancy's way back round the guest, weren't tried.", "definitions": "The substitution energy is that of exchanging a host atom for the guest, with both elements as reservoirs. It and the binding count from any lower state to which the host relaxed once its atom was put back (host_settled_by_eV). A vacancy's formation energy is against its own element too. The binding is positive where the guest makes the vacancy cheaper to form. The barrier is the path's top over its start. The activation over the host's own atom is the guest's barrier, less that atom's on the same hop and less the binding. An element's reference is its crystal, relaxed in each functional: diamond-type Ge; body-centred cubic Ta. A rate is (kT/h) exp(−barrier/kT), with that prefactor assumed, for a guest that is already at the start. It ignores the hop back, and so is no rate of diffusion. Neighbours lie within 0.45 Å of the sum of the two covalent radii. Charges and volumes are Bader's, and are null where the program warned of unstable basins at or beside the guest, and for Be, whose charges proved erratic. Moments are Hirshfeld's, and in a host that is otherwise no magnet a small one on the cell alone may be an artefact. atoms_near lists those within 3.6 Å of the guest, by their x, y and z from it in Å. band is at the one k-point, and gives each image's distance of the guest from its start in Å, and its energy in eV. Of the other bands, an unfinished one was usually stopped as too high, so its top is no saddle, and one to no well ends under 0.05 eV below its top. band's_warnings are the program's own codes. estimated_change_at_a_relaxed_volume_eV comes from the pressures and the bulk modulus, and isn't included in any value.", "lab_check": "This sort of host hasn't been checked. In metallic glasses, changes between guests in the main method's mean activation over the host's own atom missed those in measured activation energies of diffusion by 105% of their size.", "known_errors": "Sites differ, and one guest's barriers in one host scatter by a median 60% of their mean. A missed path leaves a barrier too high. Twice as many bowed paths from another seed moved 48 barriers by a mean of 0.000 eV (0.0% of their mean size). Going from the one k-point to the mesh moved 1309 barriers of voids and vacancies by a mean of 0.05 eV (5% of their mean size), and a 3×3×3 mesh then moved 16 voids' barriers by a mean of 0.02 eV (1% of their mean size). VASP's r²SCAN, on the same structures, differed from 23 barriers by a mean of 0.005 eV (0.5% of their mean size). The test of a top's order left 13 voids' barriers unchanged, 12 of them in metallic glasses. Three more, in trial cells of nitrides, gave no comparison, as the repeat found a lower start. No larger cell was tried.", "the_host": {"cells": "3 periodic cells with no surface, chosen from four or five for a low energy and no strong Bragg peak, though so small a cell can be partly ordered or demixed. Learned potentials quenched them from the melt (NEP89, under 1 GPa, at about 500 and 600 K/ps; PET-MAD-S 1.6 at about 200 K/ps), with springs to keep hot anions from pairing. The learned PET-MAD-S 1.6 annealed each briefly and kept whichever of 430 or more local disturbances, swaps of unlike atoms among them, lowered it, and r²SCAN relaxed it to about zero stress. Such a glass can still settle further, and a deposited film can be more porous, less pure or crystalline.", "atoms_in_a_cell": {"Al": 16, "N": 52, "Ta": 44}, "in_r²SCAN_without_spin": {"density_g_cm3": 11.05, "one_cell's_rough_bulk_modulus_GPa": 220, "states_at_the_Fermi_level_per_eV_and_atom": 0.23}}, "over_the_hops": {"on_Ta_sites": {"substitution_energy_eV": {"count": 4, "mean": {"r²SCAN": 2.51, "PBEsol": 2.49, "RPBE": 2.28}, "r²SCAN's_range": [2.2, 2.85], "r²SCAN's_standard_error": 0.14, "methods'_agreement_beyond_0.05_eV": {"on_each_member's_sign": {"agree": 4, "disagree": 0}, "on_each_pair's_order": {"agree": 5, "disagree": 0, "too_close_to_tell": 1}}}, "binding_to_the_vacancy_eV": {"count": 3, "mean": {"PBEsol": -0.54, "RPBE": -0.55}, "r²SCAN's_range": [-1.05, -0.31], "r²SCAN's_standard_error": 0.23, "methods'_agreement_beyond_0.05_eV": {"on_each_member's_sign": {"agree": 3, "disagree": 0}, "on_each_pair's_order": {"agree": 3, "disagree": 0}}}, "barrier_eV": {"count": 3, "mean": {"PBEsol": 0.4, "RPBE": 0.45}, "r²SCAN's_range": [0.29, 0.83], "r²SCAN's_standard_error": 0.16, "methods'_agreement_beyond_0.05_eV": {"on_each_member's_sign": {"agree": 3, "disagree": 0}, "on_each_pair's_order": {"agree": 3, "disagree": 0}}}, "activation_over_the_host's_own_atom_eV": {"count": 3, "mean": {"r²SCAN": -0.12, "PBEsol": -0.42, "RPBE": -0.27}, "r²SCAN's_range": [-0.82, 0.57], "r²SCAN's_standard_error": 0.4, "methods'_agreement_beyond_0.05_eV": {"on_each_member's_sign": {"agree": 3, "disagree": 0}, "on_each_pair's_order": {"agree": 3, "disagree": 0}}}}}, "hops": [{"hop": 1, "cell": 1, "between_sites_of": "Ta", "barrier_eV": {"r²SCAN": 0.83, "PBEsol": 0.84, "RPBE": 0.78}, "substitution_energy_eV": {"r²SCAN": 2.35, "PBEsol": 2.21, "RPBE": 2.18}, "binding_to_the_vacancy_eV": {"r²SCAN": -0.31, "PBEsol": -0.35, "RPBE": -0.23}, "activation_over_the_host's_own_atom_eV": {"r²SCAN": -0.82, "PBEsol": -0.77, "RPBE": -0.93}, "barrier_of_the_host's_own_atom_eV": {"r²SCAN": 1.95, "PBEsol": 1.96, "RPBE": 1.94}, "vacancy's_formation_energy_with_no_guest_eV": {"r²SCAN": 3.14, "PBEsol": 3.39, "RPBE": 2.72}, "log10_of_the_hop's_rate_per_s": {"100 °C": {"r²SCAN": 1.7, "PBEsol": 1.5, "RPBE": 2.3, "spread": 0.8}, "400 °C": {"r²SCAN": 6.9, "PBEsol": 6.8, "RPBE": 7.3, "spread": 0.5}}, "in_r²SCAN": {"with_no_vacancy": {"distance_from_the_site_Å": 0.6, "neighbours": {"Ta": {"count": 10, "shortest_Å": 2.71, "mean_Å": 3.01}}, "charge_e": -0.64, "volume_Å³": 19.7, "moment_μB": 0.0}, "at_the_start": {"neighbours": {"Ta": {"count": 9, "shortest_Å": 2.78, "mean_Å": 2.99}}, "charge_e": -0.56, "volume_Å³": 21.2, "moment_μB": 0.0, "atoms_near": "N -2.60 0.13 0.56; N 1.95 -1.80 0.48; Ta 0.59 1.85 1.99; Ta 2.74 0.24 0.54; Ta -1.57 -0.32 2.33; Ta -1.94 1.99 0.71; Ta 0.38 2.91 -0.63; Ta 2.11 -1.44 -1.66; N 0.76 -0.54 -2.90; Ta -2.73 -1.58 -0.34; Ta -0.75 -2.83 1.27; Ta 1.44 -1.18 2.60; N 2.18 2.31 0.47; N 0.29 0.33 3.25; N -2.18 -1.19 -2.21; Al 0.49 1.19 -3.28"}, "at_the_top": {"neighbours": {"N": {"count": 2, "shortest_Å": 1.99, "mean_Å": 2.06}, "Ta": {"count": 4, "shortest_Å": 2.68, "mean_Å": 2.86}}, "charge_e": 0.59, "volume_Å³": 17.2, "moment_μB": 0.0, "atoms_near": "N -1.44 -0.18 1.36; N -1.13 -1.35 -1.20; N 1.61 -0.91 -1.73; Ta 1.18 2.40 0.16; Ta -1.12 1.77 1.72; Ta -1.89 -2.02 0.62; Al 1.43 0.73 -2.46; N -0.20 1.37 -2.89; Ta 0.38 -2.41 -2.11; N 2.45 -1.91 1.22; Ta -0.70 -0.68 3.27"}, "moving_most_across_the_top": "the guest", "jump_Å": 4.11, "neighbours_left_behind": 8, "other_atoms_that_moved_over_1_Å": [], "band": [[0.0, 0.0], [0.5, 0.19], [1.3, 0.92], [2.0, 0.69], [2.9, 0.09], [3.3, -0.19], [3.9, -0.8], [4.1, -0.63]], "band's_warnings": ["neb_end_point"], "other_bands'_tops_eV": ["0.92"], "moved_with_spin": false, "rise_in_the_cell's_pressure_from_start_to_top_GPa": 0.21, "estimated_change_at_a_relaxed_volume_eV": {"barrier": 0.0}}}, {"hop": 2, "cell": 1, "between_sites_of": "Ta", "barrier_eV": {"r²SCAN": 0.29, "PBEsol": 0.05, "RPBE": 0.23}, "end_over_start_eV": {"r²SCAN": -1.71, "PBEsol": -1.99, "RPBE": -1.3}, "substitution_energy_eV": {"r²SCAN": 2.63, "PBEsol": 2.61, "RPBE": 2.33}, "binding_to_the_vacancy_eV": {"r²SCAN": -1.05, "PBEsol": -0.79, "RPBE": -0.79}, "activation_over_the_host's_own_atom_eV": {"r²SCAN": 0.57, "PBEsol": 0.17, "RPBE": 0.28}, "barrier_of_the_host's_own_atom_eV": {"r²SCAN": 0.77, "PBEsol": 0.67, "RPBE": 0.74}, "vacancy's_formation_energy_with_no_guest_eV": {"r²SCAN": 3.38, "PBEsol": 4.07, "RPBE": 2.87}, "log10_of_the_hop's_rate_per_s": {"100 °C": {"r²SCAN": 9.0, "PBEsol": 12.2, "RPBE": 9.8, "spread": 3.2}, "400 °C": {"r²SCAN": 11.0, "PBEsol": 12.7, "RPBE": 11.4, "spread": 1.7}}, "in_r²SCAN": {"with_no_vacancy": {"distance_from_the_site_Å": 0.6, "neighbours": {"Al": {"count": 1, "shortest_Å": 2.63, "mean_Å": 2.63}, "N": {"count": 2, "shortest_Å": 2.09, "mean_Å": 2.17}, "Ta": {"count": 5, "shortest_Å": 2.68, "mean_Å": 2.93}}, "charge_e": -0.08, "volume_Å³": 17.5, "moment_μB": 0.0}, "at_the_start": {"neighbours": {"Al": {"count": 2, "shortest_Å": 2.67, "mean_Å": 2.73}, "N": {"count": 2, "shortest_Å": 1.99, "mean_Å": 2.06}, "Ta": {"count": 4, "shortest_Å": 2.75, "mean_Å": 2.95}}, "charge_e": 0.56, "volume_Å³": 16.1, "moment_μB": 0.0, "atoms_near": "N 0.25 -0.54 -1.89; N -1.61 1.14 -0.83; N 1.04 -0.11 2.40; Al -0.50 1.13 -2.36; N 1.87 1.91 0.58; Ta -0.80 -2.29 -1.29; Al 2.75 0.48 -0.09; N -2.01 0.11 1.93; Ta -2.88 -0.16 0.15; Ta 0.52 -2.06 1.99; Ta 2.05 -1.62 -1.92; N -2.70 -2.15 -0.16; Ta -0.71 0.14 3.47; N 0.45 2.63 -2.34"}, "at_the_top": {"neighbours": {"Al": {"count": 1, "shortest_Å": 2.64, "mean_Å": 2.64}, "N": {"count": 3, "shortest_Å": 2.05, "mean_Å": 2.13}, "Ta": {"count": 4, "shortest_Å": 3.0, "mean_Å": 3.21}}, "charge_e": 1.09, "volume_Å³": 14.5, "moment_μB": 0.0}, "moving_most_across_the_top": "the guest", "at_the_end": {"neighbours": {"Al": {"count": 1, "shortest_Å": 2.71, "mean_Å": 2.71}, "N": {"count": 5, "shortest_Å": 1.93, "mean_Å": 2.02}, "Ta": {"count": 4, "shortest_Å": 3.12, "mean_Å": 3.18}}, "charge_e": 2.01, "volume_Å³": 8.8, "moment_μB": 0.0}, "jump_Å": 2.88, "neighbours_left_behind": 6, "other_atoms_that_moved_over_1_Å": [], "band": [[0.0, 0.0], [0.3, 0.16], [0.8, 0.31], [1.5, 0.17], [1.9, -0.09], [2.1, -0.08], [2.3, -0.46], [2.9, -1.66], [3.1, -1.7], [3.0, -1.59], [2.9, -1.76]], "other_bands'_tops_eV": ["0.31"], "moved_with_spin": false, "rise_in_the_cell's_pressure_from_start_to_top_GPa": -0.71, "estimated_change_at_a_relaxed_volume_eV": {"barrier": 0.04}}}, {"hop": 3, "cell": 2, "between_sites_of": "Ta", "barrier_eV": {"PBEsol": 0.29, "RPBE": 0.34}, "end_over_start_eV": {"PBEsol": -0.52, "RPBE": -0.36}, "substitution_energy_eV": {"r²SCAN": 2.2, "PBEsol": 2.24, "RPBE": 1.87}, "binding_to_the_vacancy_eV": {"RPBE": -0.64}, "activation_over_the_host's_own_atom_eV": {"r²SCAN": -0.12, "PBEsol": -0.65, "RPBE": -0.16}, "barrier_of_the_host's_own_atom_eV": {"r²SCAN": 1.05, "PBEsol": 1.41, "RPBE": 1.13}, "vacancy's_formation_energy_with_no_guest_eV": {"r²SCAN": 2.57, "PBEsol": 2.83, "RPBE": 1.99}, "log10_of_the_hop's_rate_per_s": {"100 °C": {"r²SCAN": 6.6, "PBEsol": 9.0, "RPBE": 8.3, "spread": 2.4}, "400 °C": {"r²SCAN": 9.6, "PBEsol": 11.0, "RPBE": 10.6, "spread": 1.4}}, "in_r²SCAN": {"with_no_vacancy": {"distance_from_the_site_Å": 1.0, "neighbours": {"N": {"count": 1, "shortest_Å": 1.93, "mean_Å": 1.93}, "Ta": {"count": 4, "shortest_Å": 2.67, "mean_Å": 2.96}}, "charge_e": 0.35, "volume_Å³": 21.0, "moment_μB": 0.0}, "at_the_start": {"neighbours": {"N": {"count": 3, "shortest_Å": 1.82, "mean_Å": 1.93}, "Ta": {"count": 5, "shortest_Å": 2.79, "mean_Å": 3.16}}, "charge_e": 1.24, "volume_Å³": 14.1, "moment_μB": 0.0, "atoms_near": "N 0.85 -1.24 1.03; N -0.76 1.08 1.40; N 1.71 0.69 -0.88; Ta -1.69 -0.30 -2.20; N 0.17 -0.46 -2.92; N 0.07 2.87 -0.97; N -2.74 1.07 -1.10; Al 0.14 -2.91 1.32; Ta 2.68 -1.69 0.46; Ta 0.04 2.98 1.26; Ta 2.10 -0.84 -2.33; Ta 0.92 1.86 -2.57; Ta -1.71 0.61 2.98"}, "at_the_top": {"neighbours": {"N": {"count": 3, "shortest_Å": 1.77, "mean_Å": 1.83}, "Ta": {"count": 3, "shortest_Å": 2.64, "mean_Å": 3.06}}, "charge_e": 1.65, "volume_Å³": 12.7, "moment_μB": 0.0, "atoms_near": "N 0.24 -1.71 -0.36; N -1.72 0.58 0.32; N 0.91 1.50 0.67; Ta -1.02 2.38 -0.51; N 2.87 -0.53 -0.07; N -0.97 -0.75 2.74; Ta -2.71 -0.19 1.80; Ta 2.12 -2.27 -1.10; N 2.01 -0.66 2.57; Ta 2.83 1.11 1.45; N 1.39 0.64 -3.05; Al -0.55 -3.39 -0.15; Ta 3.01 0.59 -1.82"}, "moving_most_across_the_top": "the guest", "at_the_end": {"neighbours": {"N": {"count": 4, "shortest_Å": 1.81, "mean_Å": 1.88}, "Ta": {"count": 4, "shortest_Å": 2.91, "mean_Å": 3.13}}, "charge_e": 2.08, "volume_Å³": 8.8, "moment_μB": 0.0}, "jump_Å": 2.47, "neighbours_left_behind": 5, "other_atoms_that_moved_over_1_Å": ["N 1.0"], "band": [[0.0, 0.0], [0.1, 0.12], [0.3, 0.17], [0.3, 0.05], [0.3, 0.09], [0.7, 0.16], [0.9, 0.09], [1.4, 0.2], [1.8, 0.45], [2.3, -0.17], [2.5, -0.43]], "other_bands'_tops_eV": ["0.45"], "moved_with_spin": false, "rise_in_the_cell's_pressure_from_start_to_top_GPa": -0.33, "estimated_change_at_a_relaxed_volume_eV": {"barrier": 0.0}}}, {"hop": 4, "cell": 3, "between_sites_of": "Ta", "no_barrier": "The guest hardly rests at its start, as its path rises by under 0.05 eV, on the band or in the single points.", "no_binding": "The guest's places with and without the vacancy are 1.2 Å apart, so the difference between two sites might count as binding.", "substitution_energy_eV": {"r²SCAN": 2.85, "PBEsol": 2.9, "RPBE": 2.76}, "barrier_of_the_host's_own_atom_eV": {"r²SCAN": 2.09, "PBEsol": 2.01, "RPBE": 1.96}, "vacancy's_formation_energy_with_no_guest_eV": {"r²SCAN": 1.34, "PBEsol": 1.52, "RPBE": 1.1}, "in_r²SCAN": {"with_no_vacancy": {"distance_from_the_site_Å": 1.0, "neighbours": {"Al": {"count": 1, "shortest_Å": 2.61, "mean_Å": 2.61}, "N": {"count": 2, "shortest_Å": 1.87, "mean_Å": 1.93}, "Ta": {"count": 6, "shortest_Å": 2.44, "mean_Å": 2.89}}, "charge_e": 0.24, "volume_Å³": 15.4, "moment_μB": 0.0}, "at_the_start": {"neighbours": {"N": {"count": 2, "shortest_Å": 2.06, "mean_Å": 2.1}, "Ta": {"count": 7, "shortest_Å": 2.72, "mean_Å": 3.05}}, "charge_e": 0.45, "volume_Å³": 16.7, "moment_μB": 0.0, "atoms_near": "N -0.39 1.70 1.10; N 0.98 0.41 -1.85; N -1.66 -1.68 0.98; N 0.16 -2.18 -1.43; Ta -2.32 1.32 0.52; Ta 1.30 1.47 2.19; Ta 2.77 0.56 -0.92; Ta 2.00 -0.97 2.02; Ta 2.20 -2.24 -0.53; Ta -0.12 -1.02 -3.03; Ta -0.73 -3.24 0.09; N 2.68 2.13 0.57; Ta -1.91 1.32 -2.67; N 3.45 -0.76 0.58"}}}], "run_times": ["r²SCAN relaxations and elastic bands in our DFT code, for a hop into a vacancy, 4 runs (111 atoms): 35 to 70 s each on one H200.", "searches for lower electronic states, and single points in r²SCAN, PBEsol and RPBE, in our DFT code, 7 runs (111 to 112 atoms): 40 to 117 s each on one H200.", "a search for paths on the learned potential PET-MAD-S 1.6, 4 runs (111 atoms): 617 to 975 s each on 4 vCPUs (AMD EPYC).", "r²SCAN relaxations and elastic bands in our DFT code, for a hop into a vacancy, 4 runs (111 atoms): 51 to 113 s each on one H100.", "searches for lower electronic states, and single points in r²SCAN, PBEsol and RPBE, in our DFT code, 8 runs (111 to 112 atoms): 42 to 124 s each on one H100.", "r²SCAN relaxations in our DFT code, of a guest on the host's site, 4 runs (112 atoms): 308 to 528 s each on 8 vCPUs (AMD EPYC 9755).", "r²SCAN relaxation of an element's crystal in our DFT code, 2 runs (1 to 2 atoms): 7 to 11 s each on 8 vCPUs (AMD EPYC).", "PBEsol relaxation of an element's crystal in our DFT code, 2 runs (1 to 2 atoms): 6 to 8 s each on 8 vCPUs (AMD EPYC).", "RPBE relaxation of an element's crystal in our DFT code, 2 runs (1 to 2 atoms): 7 to 9 s each on 8 vCPUs (AMD EPYC)."]}